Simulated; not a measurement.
{"formula": "CdZnSe2", "space_group": "I-42d", "property": "lattice thermal conductivity", "of": {"temperature_K": 600}, "method": {"name": "the phonons' Boltzmann equation with three-phonon, four-phonon and isotope scattering, and wave-like tunnelling between branches, on forces from r²SCAN+rVV10", "program": "The DFT code, phono3py 4.13 and FourPhonon 1.3, with our own scripts for the force constants", "known_error": "In our tests near 300 K, some in PBEsol, crystals that were too anharmonic for this method or had imaginary modes came out at 0.3 to 4 times the measured value."}, "notes": ["Cd and Zn are ordered here on sites with like surroundings, over which a real sample may mix them at random. The conductivity is the ordered model's. Scattering by disorder is left out, so the disordered alloy's may be several times lower, above all where it mixes unlike masses.", "Wavevectors q are in the reciprocal axes of the conventional cell.", "The remaining notes are on the crystal's structure and ground state.", "The gap in r²SCAN+rVV10 is typically 20 to 30% too narrow, by our tests."], "caution": "Some of these results are doubtful; see the notes after them.", "structure": {"cell": {"a": 5.895, "c": 11.604}, "sites": [["Cd", "4a", 0, 0, 0], ["Zn", "4b", 0, 0, 0.5], ["Se", "8d", 0.278, 0.25, 0.125]], "relaxed_in": "r²SCAN+rVV10", "starting_structure": "a calculated one from the Alexandria database"}, "values": {"conductivity_W_per_m_K": null}, "ground_state": {"method": "r²SCAN+rVV10", "program": "dft", "energy_above_hull_meV_per_atom": 4, "magnetic_order": "none"}, "notes_on_the_results": {"notes": ["The conductivity isn't settled, since in displacements as large as thermal motion's at 600 K the cubic forces are 31.6% of the harmonic ones, and we trust force constants of the lattice at rest only up to 30%. Its phonons' widths are on average 4.7% of their frequencies. The fitted force constants give no imaginary phonon.", "The solution itself came to 2.42 W/(m K), as a mean over directions. That and the figures below may be far off, and count as no values. In our tests, crystals that were too anharmonic mostly came out at 0.4 to 0.9 times their measured conductivities, but CuI at 4 times. The force constants were fitted to the forces in 140 randomly displaced supercells, with Born charges found by perturbation theory with r²SCAN.", "By direction, the solution came to 2.48 W/(m K) in the plane of a and b, and 2.30 along c.", "The heat capacity is 1.62 MJ/(m³ K). In displacements as large as classical thermal motion's, the cubic forces are 32% of the harmonic ones. The strongest bonds set that figure, which says little of a loosely held atom. Over all the modes, most of which carry little heat, the phonons' widths are on average 4.7% of their frequencies, and would be 3.2% without four-phonon scattering. Four-phonon collisions make 30% of the scattering of those that carry the heat.", "Half of the heat is carried by phonons below 29 cm⁻¹, and nine tenths below 89, in a spectrum that reaches 239. Half is carried by free paths of over 57 nm, in modes that hold 0.59% of the heat capacity. Half is carried by phonons that are faster than 2.0 km/s, and half by those that live longer than 28 ps. These medians follow whichever modes still carry the heat, so more scattering can raise them.", "By frequency, in steps of 20 cm⁻¹ from zero, the shares of the heat are 30, 43, 10, 6, 5 and 3%, with 3% above 120. By branch, counted from the lowest at each wavevector, the first 6 carry 28, 27, 23, 2, 3 and 2%, and the other 18 together 16%.", "These are the 8 modes with the largest shares of the heat on this mesh of 1,210 wavevectors, each with its number of equivalent wavevectors, its frequency, speed and lifetime, and their joint share: branch 3 at q = (1/11, 0, 0), ×4, 19 cm⁻¹, 3.8 km/s, 96 ps, 7.2%; branch 3 at q = (1/11, 0, 1/5), ×8, 31 cm⁻¹, 3.8 km/s, 32 ps, 4.6%; branch 2 at q = (1/11, 0, 0), ×4, 11 cm⁻¹, 2.1 km/s, 150 ps, 3.6%; branch 1 at q = (1/11, 0, 0), ×4, 10 cm⁻¹, 2.0 km/s, 160 ps, 3.3%; branch 3 at q = (1/11, 1/11, 0), ×4, 29 cm⁻¹, 3.9 km/s, 47 ps, 3.3%; branch 2 at q = (1/11, 0, 1/5), ×8, 19 cm⁻¹, 2.3 km/s, 52 ps, 2.6%; branch 3 at q = (0, 0, 1/5), ×2, 21 cm⁻¹, 3.6 km/s, 62 ps, 2.5%; branch 1 at q = (2/11, 1/11, 1/5), ×16, 22 cm⁻¹, 1.9 km/s, 38 ps, 2.0%. The modes nearest Γ also stand for the longer waves that the mesh misses, so their shares, and those of the lowest frequencies, depend on the mesh. The four-phonon rates are sampled at random, so the lifetime and share of a mode that is scattered mostly that way can be far off.", "It would be 46% higher without four-phonon scattering, 1% higher with one isotope of each element, and the same by relaxation times, which treat every collision as resisting the flow. Tunnelling between modes gives 7% of it, or 0.17 W/(m K), which is left out of the shares of the heat above. Tunnelling isn't calculated again for any figure in grains, with one isotope or without four-phonon scattering. Our own correction for the longest sound waves, which phono3py's mesh samples poorly, gives 14% of the conductivity. In grains of 100 nm, whose walls scatter every phonon, it is 1.51 W/(m K), or 62% as much.", "At 600 K its phonons are strongly damped. Heat then also shifts their frequencies, which is left out, and can change the value by a third or more.", "A separate calculation of its harmonic spectrum, by frozen waves, found no imaginary mode at its own wavevectors."]}, "run_times": {"this_property": ["Drawing of randomly displaced supercells: 1 s on 4 vCPUs (Intel Xeon).", "r²SCAN+rVV10 single point, 116 runs: from 8 s (40 atoms, 6 k-points) to 23 s (40 atoms, 12 k-points) on 16 vCPUs (AMD EPYC), summing to 27 min.", "r²SCAN+rVV10 single point, 28 runs (24 atoms): from 16 s (9 k-points) to 29 s (12 k-points) on 4 vCPUs (AMD EPYC), summing to 11 min.", "r²SCAN DFPT permittivity and Born charges with their ground state (8 atoms, 147 k-points, 147-point k-mesh for the density and further k-points of its own for the field's response): 32 s on 16 vCPUs (AMD EPYC).", "phono3py and FourPhonon, phonon Boltzmann transport with three-phonon scattering and randomly sampled four-phonon processes, after a fit of force constants to given forces (8 atoms, 1,210 three-phonon q-points): 2.6 min on 16 vCPUs (Intel Xeon).", "Together these used 8.9 vCPU-hours."]}}